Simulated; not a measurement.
{"material": "amorphous Zr₆₅Hf₂₂Al₁₃ oxide", "family": "optical oxide films and glasses", "design": {"base": "Zr", "second": "Hf", "second_percent": 22, "third": "Al", "third_percent": 13, "fourth": null, "fourth_percent": 0}, "nominal_atomic_percent": {"Al": 4.43, "Hf": 7.5, "O": 65.93, "Zr": 22.15}, "method": "The learned potential PET-MAD-S 1.6 cooled 6 melts of about 99 atoms (starting temperature 3700 to 4500 K) at 82 to 98 K/ps, with its pressure corrected to DFT's, to 45% of their starting temperature, and then to 300 K in a few ps. r²SCAN+rVV10 then relaxed each glass's atoms and volume at 0 K. Springs kept the hot anions from pairing. So fast a quench leaves more disorder than a real glass has, and the composition may really crystallise or unmix. VASP then calculated the cells in r²SCAN+rVV10 at one k-point, without spin. A cell counts as relaxed if no force is over 0.15 eV/Å. A learned potential proposes how the ions follow a strain or a field, and directions in which it slides are pinned. That can leave one cell's modulus a fifth too high. The moduli are Voigt's averages, an upper bound. Neighbours are counted within 1.32 times the cation's usual distance to its three nearest anions, and their means are over the cations. The mean bond length averages each kind of bond's median. The formation energy is from the elements' crystals and molecules, whose runs had their own cutoff and k-meshes, with no correction. The electrons' responses are plain r²SCAN's. The spectrum is of independent electrons on a finer mesh, with the empty bands raised by HSE06's shift. Tauc's line is fitted where α is 30,000 to 200,000 per cm, and no gap is given where it ends well below the cells' lowest transitions. The index is at 633 nm, from ε∞ in a finite field, with that spectrum's dispersion.", "check_against_measurements": {"summary": "Against measurements on dense films and bulk glasses of oxides and oxynitrides, this method's mean error, and its root-mean-square error in a change, were: density 1% low and 5% (45 cases); Young's modulus 18% low and 21% (29 cases); index 1% high and 3% (34 cases); dielectric constant κ 3% low and 37% (76 cases); Tauc gap 13% low and 23% (31 cases, and 1 with no value). Over amorphous materials of all sorts, they were 1% high and 2% for 50 bond lengths, and 1% high and 13% for 53 coordination numbers. No formation energy or thermal conductivity was compared.", "properties": {"density": {"bar": "met", "least_change_taken_as_resolved": "12%"}, "Young's modulus": {"bar": "missed, with an error in a change of 21% (23% among films), against a bar of 11% and 64% for predicting no change", "least_change_taken_as_resolved": "26%"}, "refractive index": {"bar": "missed, with an error in a change of 4.1% among films, against a bar of 3.5% and 19% for predicting no change", "least_change_taken_as_resolved": "7%"}, "dielectric constant κ": {"bar": "missed, with an error in a change of 37% (45% among films), against a bar of 15% and 90% for predicting no change", "least_change_taken_as_resolved": "57%"}, "Tauc gap": {"bar": "missed, with an error in a change of 23%, against a bar of 9% and 39% for predicting no change", "least_change_taken_as_resolved": "26%"}, "mean bond length": {"bar": "missed, with an error in a change of 2.7% among films, against a bar of 2% and 22% for predicting no change", "least_change_taken_as_resolved": "4%"}, "mean coordination number": {"bar": "missed, with an error in a change of 13% (15% among films), against a bar of 10% and 69% for predicting no change", "least_change_taken_as_resolved": "17%"}}}, "known_limit": "In the comparison with measurements, five of nine films with much La or Zr had a calculated κ of 1.6 to 1.8 times the measured one, though two of LaLuO₃ had a third too little. So a rise in κ that comes from adding either may not be real.", "density_g_per_cm3": {"mean": 6.27, "standard_error": 0.089, "cells": 6}, "youngs_modulus_gpa": {"mean": 155.242, "standard_error": 3.432, "cells": 6}, "refractive_index": {"mean": 2.128, "standard_error": 0.018, "cells": 4}, "static_dielectric_constant": {"mean": 20.044, "standard_error": 0.938, "cells": 4}, "tauc_gap_ev": {"mean": 5.213, "standard_error": 0.048, "cells": 4}, "mean_coordination": {"mean": 6.36, "standard_error": 0.071, "cells": 6}, "mean_bond_length_angstrom": {"mean": 2.101, "standard_error": 0.004, "cells": 6}, "formation_energy_ev_per_atom": {"mean": -3.63, "standard_error": 0.009, "cells": 6}, "reuss_lower_bound_on_youngs_modulus_gpa": 144.673, "neighbours": {"Al": {"O": {"number": 5.077, "median_distance_angstrom": 1.857}}, "Hf": {"O": {"number": 6.333, "median_distance_angstrom": 2.093}}, "O": {"Al": {"number": 0.336, "median_distance_angstrom": 1.857}, "Hf": {"number": 0.725, "median_distance_angstrom": 2.093}, "Zr": {"number": 2.224, "median_distance_angstrom": 2.14}}, "Zr": {"O": {"number": 6.621, "median_distance_angstrom": 2.14}}}, "spectrum": {"note": "Near and below the gap it includes the defect states that so fast a quench leaves.", "photon_energy_ev": [4.2, 4.7, 5.2, 5.7, 6.2, 6.7, 7.2, 7.7, 8.2], "epsilon_2": [0.0, 0.0, 0.035, 0.412, 1.544, 3.125, 4.46, 5.206, 5.538]}, "notes_on_the_results": {"remarks": ["HSE06's highest filled and lowest empty levels at Γ, which may be a defect's, lie 5.05, 4.97, 5.03, 5.20 eV apart in the cells. It puts the six levels on each side of the gap 1.14 eV further apart, on average, than r²SCAN does.", "Tauc's line is fitted to the cells' mean r²SCAN spectrum of independent electrons, raised by that much, where α is 30,000 to 200,000 cm⁻¹. α first reaches 10,000 cm⁻¹ at 5.40 eV and 100,000 cm⁻¹ at 6.00 eV.", "The cells' own indices are 2.181, 2.105, 2.102, 2.124, and those cells' mean density is 6.231 g/cm³."]}, "run_times": ["melt and quench on the learned potential PET-MAD-S 1.6 (with VASP's single points, to correct its pressure), 6 runs (97 to 102 atoms): 3,889 to 7,579 s each on 4 vCPUs (AMD EPYC, Intel Xeon).", "r²SCAN+rVV10 relaxation in VASP, 6 runs (97 to 102 atoms): 252 to 654 s each on 16 vCPUs (AMD EPYC, Intel Xeon).", "r²SCAN response to a field in VASP, 4 runs (97 to 102 atoms): 1,072 to 1,877 s each on 16 vCPUs (AMD EPYC, Intel Xeon).", "r²SCAN+rVV10 force constants in VASP, 4 runs (97 to 102 atoms): 568 to 700 s each on 16 vCPUs (AMD EPYC, Intel Xeon).", "r²SCAN+rVV10 elastic constants in VASP, 6 runs (97 to 102 atoms): 718 to 1,230 s each on 16 vCPUs (AMD EPYC, Intel Xeon).", "HSE06 levels in VASP, 4 runs (97 to 102 atoms): 240 to 299 s each on 16 vCPUs (AMD EPYC).", "r²SCAN optical spectrum in VASP, 4 runs (97 to 102 atoms): 799 to 1,360 s each on 16 vCPUs (AMD EPYC)."]}